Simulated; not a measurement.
{"formula": "CmPt2", "space_group": "Fd-3m", "property": "electric field gradients and quadrupole couplings", "method": {"name": "r²SCAN", "program": "dft", "known_error": "These runs use the DFT code's usual PAW data, as the ground state did."}, "notes": ["The gradients are for atoms at rest. Vzz is the tensor's principal value of largest size.", "Spin–orbit coupling is left out, which can move the gradients at and beside Cm and Pt. In our tests it moved some heavy elements' by next to nothing, and Bi's in Bi₂Se₃ by over half.", "We haven't compared a gradient at Pt with measurement, so the known error doesn't cover it.", "The gradients are those of the magnetic state, whose order, uneven filling of the orbitals or slight distortion can give a site a gradient or an asymmetry that the structure's symmetry forbids. Where it makes a site's atoms differ, the largest is given.", "The remaining notes are on the crystal's structure and ground state.", "Nearly all the compounds of Cm from which the hull is built are copies of like elements' compounds, so a missing competing phase is likelier than usual.", "r²SCAN can choose the wrong magnetic order in a metal."], "structure": {"origin_choice": 2, "cell": {"a": 7.706}, "sites": [["Cm", "8a", 0.125, 0.125, 0.125], ["Pt", "16d", 0.5, 0.5, 0.5]], "relaxed_in": "r²SCAN", "starting_structure": "a measured one from the Crystallography Open Database"}, "values": {"sites": {"Cm": {"Vzz_1e21_V_per_m2": null}, "Pt": {"Vzz_1e21_V_per_m2": -25.0, "asymmetry": 0.01, "Vzz_axis": "along ⟨111⟩"}}}, "ground_state": {"method": "r²SCAN", "program": "dft", "energy_above_hull_meV_per_atom": 0, "magnetic_order": "antiferromagnetic"}, "notes_on_the_results": {"notes": ["In 10²¹ V/m², Vzz comes out as −0.22 (asymmetry 0.00) at Cm. That isn't given as a value, since the f shell may be partly filled, and this calculation can't be relied on for which of its orbitals are filled.", "Among the atoms of Pt, Vzz lies along 4 different directions.", "By Löwdin's projections in the DFT code, Pt's d orbitals hold 8.93 electrons, and dxy + dx²−y² − (dxz + dyz)/2 − dz² is +0.08, with z along the axis of Vzz. These counts move charge from anions to cations, so they compare only between sites with like neighbours, and to about 0.03 electron. A positive imbalance makes Vzz more positive, but uneven p orbitals, which aren't counted, often outweigh it.", "The gradient at Pt is what is left of large parts that cancel."]}, "run_times": {"this_property": ["r²SCAN single point with electric field gradients, 3 runs (12 atoms, 864 k-points, spin-polarised): 77 s to 1.7 min each on 16 vCPUs (Intel Xeon), summing to 4.3 min.", "r²SCAN search for the lowest filling of the orbitals with electric field gradients (12 atoms, 864 k-points, spin-polarised): 1.8 min on 16 vCPUs (Intel Xeon).", "r²SCAN single point with electric field gradients on a coarser k-mesh as a check, 3 runs (12 atoms, 500 k-points, spin-polarised): 2.8 to 5.4 min each on 4 vCPUs (Intel Xeon), summing to 12 min.", "r²SCAN search for the lowest filling of the orbitals with electric field gradients on a coarser k-mesh as a check (12 atoms, 500 k-points, spin-polarised): 4.0 min on 4 vCPUs (Intel Xeon).", "r²SCAN single point (12 atoms, 512 k-points, spin-polarised): 34 s on 16 vCPUs (AMD EPYC).", "Together these used 2.8 vCPU-hours."]}}